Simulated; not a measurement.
{"formula": "Sr3CaBr6Cl2", "space_group": "C2/m", "property": "spin–orbit splittings at the band edges", "method": {"name": "r²SCAN with spin–orbit coupling", "program": "dft", "known_error": "In our tests on 11 semiconductors with no atom heavier than tellurium, r²SCAN's split-off energies were typically 5% under the measured ones (in Carrier and Wei, arXiv:cond-mat/0403409), while its gaps are usually too narrow, and its spin splittings have had only one test against measurement (Sakano et al., arXiv:1205.3005)."}, "notes": ["The bands, and so the gap, were made self-consistent with spin–orbit coupling, with no atom moved.", "The crystal has an inversion, which with time reversal keeps every level twofold, so no band's spins are split.", "The remaining notes are on the crystal's structure and ground state.", "The gap of a halide in r²SCAN+rVV10 is typically 25 to 35% too narrow, by our tests."], "values": {"r²SCAN_gap_without_the_coupling_eV": 5.28, "r²SCAN_gap_with_the_coupling_eV": 5.2, "valence_top_at": "Γ", "conduction_bottom_at": "Γ", "valence_spin_splitting_meV": 0, "valence_spin_splitting_coefficient_α_eV_Å": 0, "conduction_spin_splitting_meV": 0, "conduction_spin_splitting_coefficient_α_eV_Å": 0}, "structure": {"cell": {"a": 14.937, "b": 8.74, "c": 6.344, "beta": 93.5}, "sites": [["Sr", "2a", 0, 0, 0], ["Sr", "4f", 0.25, 0.25, 0.5], ["Ca", "2d", 0, 0.5, 0.5], ["Br", "4i", 0.3461, 0, 0.7518], ["Br", "8j", 0.0847, 0.2583, 0.7543], ["Cl", "4i", 0.1673, 0, 0.2595]], "relaxed_in": "r²SCAN+rVV10", "starting_structure": "a calculated one from the Alexandria database"}, "ground_state": {"method": "r²SCAN+rVV10", "program": "dft", "energy_above_hull_meV_per_atom": 76, "magnetic_order": "none"}, "notes_on_the_results": {"notes": ["Without the coupling, neither edge is a threefold level that lies clear of the other bands, so no split-off energy is given."]}, "run_times": {"this_property": ["r²SCAN single point, 2 runs (12 atoms): 9 s (24 k-points) and 18 s (96 k-points) on 4 vCPUs (Intel Xeon).", "r²SCAN single point with band energies (12 atoms, 24 k-points, bands at 78 k-points): 13 s on 16 vCPUs (Intel Xeon).", "r²SCAN single point with band energies (12 atoms, 24 k-points, bands at 5 k-points): 11 s on 4 vCPUs (Intel Xeon).", "r²SCAN+SOC single point with band energies (12 atoms, 24 k-points, with a search for the band edges over many further k-points): 13 s on 16 vCPUs (Intel Xeon).", "Together these used 9.5 vCPU-minutes."]}}